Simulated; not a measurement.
{"formula": "Re3Te8Cl3", "space_group": "P2_12_12", "property": "relaxed structure and formation energy", "method": {"name": "r²SCAN+rVV10", "program": "our DFT code"}, "notes": ["The values with spin–orbit coupling rest on a further run, with no atom moved. All the others leave it out. In our tests on six compounds, our DFT code and VASP differed by 0.01 eV per atom on average in the coupling's effect on the formation energy.", "The hull is built from a list of measured and predicted phases of these elements, in the same method. Most of those were relaxed by a learned potential and then loosely by DFT, which in a few left the potential's cell as it was.", "In our tests the cohesive energies of 22 transition metals missed by 0.4 eV per atom on average, and a compound carries its elements' errors in proportion.", "A label such as Re1 counts that element's sites, in the structure's order.", "The formation energy is relative to hcp Re, trigonal Te and Cl₂ molecules.", "Our list of phases has no other structure of this formula, so none was compared.", "Without spin–orbit coupling, a narrow gap in r²SCAN+rVV10 of a compound of Sb, Te, Hg or Tl can be too wide as well as too narrow."], "structure": {"cell": {"a": 8.543, "b": 18.236, "c": 10.721}, "sites": [["Re", "4c", 0.0482, 0.1015, 0.3081], ["Re", "4c", 0.153, 0.9839, 0.1832], ["Re", "4c", 0.1536, 0.9837, 0.4327], ["Te", "4c", 0.0484, 0.1047, 0.0573], ["Te", "4c", 0.0494, 0.1034, 0.5597], ["Te", "4c", 0.1236, 0.2462, 0.3204], ["Te", "4c", 0.125, 0.4444, 0.9848], ["Te", "4c", 0.126, 0.4449, 0.3967], ["Te", "4c", 0.1471, 0.571, 0.6927], ["Te", "4c", 0.2303, 0.0069, 0.8093], ["Te", "4c", 0.2462, 0.3625, 0.6925], ["Cl", "4c", 0.06, 0.7025, 0.174], ["Cl", "4c", 0.104, 0.7187, 0.4966], ["Cl", "4c", 0.1715, 0.7545, 0.8415]], "relaxed_in": "r²SCAN+rVV10", "before_relaxation": {"source": "a calculated one from the Materials Project", "space_group": "P2_12_12", "cell": {"a": 8.695, "b": 18.846, "c": 10.879}, "sites": [["Re", "4c", 0.0459, 0.0998, 0.3077], ["Re", "4c", 0.1527, 0.9852, 0.183], ["Re", "4c", 0.153, 0.9848, 0.432], ["Te", "4c", 0.0455, 0.102, 0.0588], ["Te", "4c", 0.047, 0.1009, 0.5573], ["Te", "4c", 0.1182, 0.2421, 0.3226], ["Te", "4c", 0.129, 0.4475, 0.9856], ["Te", "4c", 0.1298, 0.4474, 0.398], ["Te", "4c", 0.1512, 0.5707, 0.6922], ["Te", "4c", 0.2289, 0.0086, 0.8082], ["Te", "4c", 0.2454, 0.3674, 0.693], ["Cl", "4c", 0.0594, 0.7069, 0.1752], ["Cl", "4c", 0.107, 0.7223, 0.4969], ["Cl", "4c", 0.1773, 0.7502, 0.8359]]}}, "values": {"formation_energy_eV_per_atom": -0.358, "energy_above_hull_meV_per_atom": 0, "cohesive_energy_eV_per_atom": 3.78, "band_gap_eV": 0.97, "gap_is_direct": true, "least_direct_gap_eV": 0.97, "density_g_per_cm3": 6.7, "volume_Å3_per_atom": 29.83, "magnetic_order": "none", "formation_energy_with_spin_orbit_eV_per_atom": -0.336, "band_gap_with_spin_orbit_eV": 0.89, "least_direct_gap_with_spin_orbit_eV": 0.89, "dimensions_of_bonding": 3, "is_polar": false, "nearest_neighbours_Å": {"Te–Cl": 2.41, "Re–Te": 2.66, "Re–Re": 2.67, "Te–Te": 2.77}, "neighbours": {"Re1": "5 Te at 2.66 to 2.72 Å and 4 Re (3 at 2.68 and 1 at 2.69 Å)", "Re2 and Re3": "4 Re at 2.67 to 2.69 Å and 5 Te at 2.68 to 2.73 Å", "Te1, Te2 and Te8": "3 Re at 2.66 to 2.73 Å", "Te3": "4 Cl (2 at 2.41 to 2.47 and 2 at 2.79 to 3.08 Å) and 1 Re at 2.72 Å", "Te4 and Te5": "1 Re at 2.71 to 2.72 Å and 2 Te at 2.77 to 2.94 Å", "Te6": "3 Re (1 at 2.66, 1 at 2.68 and 1 at 2.69 Å)", "Te7": "2 Te at 2.77 Å (106° apart)", "Cl1 and Cl3": "1 Te at 2.41 to 2.47 Å", "Cl2": "2 Te at 2.79 and 3.08 Å (157° apart)"}, "lowest_mixture_of_other_formulas": [{"formula": "Re2Te5", "space_group": "Pbca", "share_of_atoms": 0.607, "formation_energy_eV_per_atom": -0.178}, {"formula": "Te3Cl2", "space_group": "P2_1/c", "share_of_atoms": 0.23, "formation_energy_eV_per_atom": -0.421, "structure_is_from": "the Materials Project"}, {"formula": "ReCl3", "space_group": "R-3m", "share_of_atoms": 0.163, "formation_energy_eV_per_atom": -0.916, "structure_is_from": "the Materials Project"}], "energy_above_that_mixture_meV_per_atom": -3}, "notes_on_the_results": {"notes": ["DFT reaches this structure both by itself and after a learned potential has taken the relaxation's first steps. No distortion of lower symmetry was looked for, except any that an order of spins or orbitals brings, so the crystal may be unstable against one.", "Its formula gives only the ratio of its atoms. Judged by their distances, some form Te6 groups.", "Through its 4 Cl, Te3 shares corners with 2 Te (Te–Cl–Te 157°). That count leaves out Re.", "The relaxed crystal is itself among the listed phases, one from the Materials Project, and the Materials Project or the COD lists a sample in its space group.", "No moments survive from a start with parallel spins.", "The band gap is direct, at Γ."], "on_the_method": {"known_error": "On compounds with a large volume per atom in our tests, it missed measured formation enthalpies by 0.06 eV per atom and volumes by 1.7% on average. Its competing phases and elements may have used any of our builds. Put on one zero, their energies agreed within 0.13 meV per atom in nine of ten, but about one magnetic run in fifty ended in another state."}}, "run_times": {"relaxation_and_ground_state": ["The learned potential PET-MAD, first guess at the structure, which DFT may not use (56 atoms): 16 s on 4 vCPUs (Intel Xeon).", "Our DFT code, r²SCAN+rVV10 single point, 5 runs (56 atoms): from 14 s (8 k-points) to 1.8 min (32 k-points) on 16 vCPUs (Intel Xeon), summing to 5.4 min.", "Our DFT code, r²SCAN+rVV10 relaxation, 3 runs (56 atoms): from 62 s (8 k-points, 8 steps) to 2.1 min (12 k-points, 10 steps) on 16 vCPUs (Intel Xeon), summing to 4.5 min.", "Our DFT code, r²SCAN+rVV10 single point with band energies, 2 runs (56 atoms, 18 k-points): 66 s (bands at 7 k-points) and 6.9 min (bands at 80 k-points) on 16 vCPUs (Intel Xeon).", "Our DFT code, r²SCAN+rVV10+SOC single point with band energies (56 atoms, 8 k-points, bands at 12 k-points): 8.4 min on 16 vCPUs (Intel Xeon).", "Together these used 7.0 vCPU-hours."]}}